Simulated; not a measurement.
{"formula": "Ca5Al2P6", "space_group": "Pbam", "property": "point defect", "of": {"defect": "Al vacancy"}, "method": {"name": "HSE06 supercell at one k-point, with the atoms held where r²SCAN left them after a search in PBEsol, and corrected for its size", "program": "VASP 6.6.1, with our DFT code for the band gap and the permittivities, and pydefect 0.10.1 for the correction"}, "notes": ["Charges from +3 to −1 were calculated, in a supercell of 78 atoms whose images lie 11.1 Å apart. There, at one mean-value k-point, away from Γ, VASP relaxed 20 defect structures with PBEsol, and then, with r²SCAN, the best at each charge that the defect held. A relaxation stops, often at its first step in the second functional, once it is predicted to gain under 4 meV more in the first or 8 meV in the second, and that gain is counted. One that runs out of steps may have up to 50 meV left. The size correction (after Kumagai and Oba) uses a static permittivity of 14.8 to 16.6 by axis.", "VASP then ran HSE06 on six of the defect's structures and on the perfect cell, with the atoms held. Those are the states that were stable in r²SCAN or might become so, and the hybrid hasn't tested any other charge. The valence-band top is the perfect cell's highest level, moved by r²SCAN's step from its k-point to the true top, and the gap of 1.2 eV is HSE06's by our DFT code.", "Only the nearest neighbours are listed, so longer bonds may be left out."], "caution": "Some of these results are doubtful; see the notes after them.", "structure": {"cell": {"a": 11.111, "b": 12.765, "c": 4.026}, "sites": [["Ca", "2a", 0, 0, 0], ["Ca", "4g", 0.0891, 0.2536, 0], ["Ca", "4g", 0.1782, 0.5101, 0], ["Al", "4h", 0.1707, 0.7115, 0.5], ["P", "4g", 0.1592, 0.8134, 0], ["P", "4h", 0.0139, 0.4121, 0.5], ["P", "4h", 0.1594, 0.1008, 0.5]], "relaxed_in": "r²SCAN", "starting_structure": "a calculated one from the Alexandria database"}, "values": {"host_band_gap_eV": 1.19, "stable_charges": null, "transition_levels": [{"charges": "+1/-1", "above_valence_band_eV": null, "below_conduction_band_eV": null}]}, "ground_state": {"method": "r²SCAN", "program": "our DFT code", "energy_above_hull_meV_per_atom": 12, "magnetic_order": "none"}, "notes_on_the_results": {"notes": ["The study in r²SCAN has these doubts. A separate search, for the crystal's doping limits, found this defect lower, with a formation energy at the valence-band top of 3.71 eV at a charge of −2 and 4.11 eV at −3. So which charges are stable isn't settled, nor is any level or energy that this undercuts. The hybrid ran only on its structures, so a level beside a charge of +1, −1, −2 and −3 isn't settled here either.", "As the Fermi level rises through the gap, the defect's charge seems to go from +1 to −1. (+1/−1) isn't settled, and came out 0.58 eV above the valence-band top and 0.61 eV below the conduction-band bottom. It takes more than one electron at once (negative U), and there the charge 0 lies 0.25 eV higher.", "Counting from the valence-band top, the study from r²SCAN's energies, in the same gap, has (+1/−1) at 0.55 eV. Not all of that study's levels are settled.", "At a charge of +1, one P atom nearby moves 1.9 Å, into the empty site, and then has 2 P at 2.30 Å. At a charge of −1, its 4 nearest P (at first 2.36 to 2.59 Å away) move by up to 0.3 Å outwards and 0.6 Å inwards, and two P have formed a bond of 2.33 Å.", "The remaining notes are on the crystal's structure and ground state.", "At its size, the gap in r²SCAN is typically 20 to 40% too narrow, by our tests, and can be under half the real one."], "on_the_method": {"known_error": "This sort of defect wasn't checked systematically, but donors' levels deeper than 0.1 eV were 0.3 eV from measured ones on average, and anion vacancies' 0.5 eV."}}, "run_times": {"this_property": ["Our DFT code, r²SCAN single point (26 atoms, 20 k-points): 8 s on 4 vCPUs (AMD EPYC).", "Our DFT code, HSE06 single point with band energies (26 atoms, 32 k-points, bands at 2 k-points): 3.2 min on 32 vCPUs (AMD EPYC).", "Our DFT code, r²SCAN single point with band energies (26 atoms, 63 k-points, bands at 4 k-points): 7 s on 16 vCPUs (AMD EPYC).", "Our DFT code, r²SCAN DFPT Γ-point phonons, permittivity and Born charges with their ground state (26 atoms, 48 k-points, 144-point k-mesh for the density and further k-points of its own for the field's response): 5.3 min on 16 vCPUs (AMD EPYC).", "pydefect, finite-size charge corrections, 37 runs: 2 to 4 s each on 4 vCPUs, summing to 92 s.", "Its runs, timed or not, include those on the perfect crystal, and the semilocal search for the defect's structures."]}}